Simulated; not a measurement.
{"formula": "Al2(SO4)(OH)3Cl·6H2O", "space_group": "C2/c", "property": "band gap under pressure", "method": {"name": "r²SCAN+rVV10, from cells of slightly less and more volume with the shape and atoms relaxed, at 0 K", "program": "dft", "known_error": "In our tests of r²SCAN on nine mostly stiff crystals without moments, the gap's dE/d ln V was on average 1.0 eV from the measured one and its dE/dP 7 meV per GPa, though a soft crystal's error per GPa can be many times that."}, "notes": ["Its molecules, chains or layers are only weakly bound to one another, so the modulus, and any slope per GPa, is rough.", "The remaining notes are on the crystal's structure and ground state.", "The gap in r²SCAN+rVV10 is typically 20 to 30% too narrow, by our tests."], "caution": "Some of these results are doubtful; see the notes after them.", "structure": {"cell": {"a": 11.848, "b": 15.985, "c": 7.348, "beta": 125.54}, "sites": [["Al", "8f", 0.1809, 0.1712, 0.3979], ["H", "4e", 0, 0.0706, 0.25], ["H", "8f", 0.0716, 0.2987, 0.4485], ["H", "8f", 0.109, 0.1534, 0.0022], ["H", "8f", 0.1149, 0.2505, 0.0426], ["H", "8f", 0.1485, 0.1034, 0.6905], ["H", "8f", 0.1912, 0.3709, 0.1854], ["H", "8f", 0.2045, 0.435, 0.7093], ["H", "8f", 0.2055, 0.4726, 0.5112], ["S", "4e", 0, 0.6021, 0.25], ["Cl", "4e", 0, 0.9315, 0.25], ["O", "4e", 0, 0.1316, 0.25], ["O", "8f", 0.0349, 0.3449, 0.9424], ["O", "8f", 0.1208, 0.4507, 0.8172], ["O", "8f", 0.1426, 0.28, 0.432], ["O", "8f", 0.1573, 0.1971, 0.1182], ["O", "8f", 0.218, 0.1239, 0.6693], ["O", "8f", 0.252, 0.4318, 0.6342]], "relaxed_in": "r²SCAN+rVV10", "starting_structure": "a calculated one from the Materials Project"}, "values": {"gap_slope_with_pressure_meV_per_GPa": null, "gap_slope_with_log_volume_eV": null, "least_direct_gap_slope_with_log_volume_eV": null, "hydrostatic_bulk_modulus_GPa": 44.8}, "ground_state": {"method": "r²SCAN+rVV10", "program": "dft", "energy_above_hull_meV_per_atom": 0, "band_gap_eV": 6.19, "magnetic_order": "none"}, "notes_on_the_results": {"notes": ["With 2% less and more volume (steps of 0.02 in ln V), and the shape and atoms relaxed, the pressure changes by +0.93 and −0.86 GPa, which is a bulk modulus of 44.8 GPa. Each 1% of volume changes a by 0.26%, b by 0.36% and c by 0.54%, and the angles too.", "The r²SCAN+rVV10 gap changes by +106 meV when squeezed and by −135 meV when stretched. Those make no single slope. The squeezed side alone gives a dE/d ln V of −5.31 eV and the stretched side −6.73, and neither counts as a result.", "The least direct gap changes by +106 meV when squeezed and by −135 meV when stretched. Those make no single slope. The squeezed side alone gives a dE/d ln V of −5.31 eV and the stretched side −6.73, and neither counts as a result."]}, "run_times": {"this_property": ["r²SCAN+rVV10 relaxation in a fixed cell, 9 runs (64 atoms, 75 k-points): from 22 s (2 steps) to 68 s (6 steps) on 16 vCPUs (AMD EPYC), summing to 6.2 min.", "r²SCAN+rVV10 single point with band energies, 3 runs (64 atoms, bands at 40 k-points): from 19 s (24 k-points) to 23 s (3×3×3 k-mesh) on 16 vCPUs (AMD EPYC), summing to 62 s.", "Together these used 1.9 vCPU-hours."]}}